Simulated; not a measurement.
{"formula": "Ba2CaWO6", "space_group": "C2/m", "property": "shifts of the vibrations at Γ with pressure", "method": {"name": "harmonic modes at Γ, from force constants by perturbation theory in r²SCAN, in cells with 2% less and more volume, with the shape and atoms relaxed", "program": "The DFT code, with our own scripts for the modes and their slopes", "known_error": "In our tests on 14 insulators without moments, half of 62 measured slopes, all under 10 cm⁻¹ per GPa, were met within 0.4, and nine in ten within 1.1."}, "notes": ["A Grüneisen parameter is −d ln ν/d ln V, and a slope is that times the frequency over the bulk modulus, both at zero pressure and 0 K.", "Under 50 cm⁻¹ neither a Grüneisen parameter nor a slope counts as a value, since a small error in the forces can change them much.", "In our tests, two codes' Grüneisen parameters differed by up to 0.15 for lines above 170 cm⁻¹, and mostly by up to 0.4 for those from 90 to 150, and none under 90 was compared. For a line near 90 cm⁻¹ that pressure softens fast, they were −5.9 and −4.4.", "Polar modes are taken at their transverse frequencies.", "The cell's angles change too, so the axes' changes needn't add up to the volume's.", "The values leave out spin–orbit coupling.", "The remaining notes are on the crystal's structure and ground state.", "In a wide-gap oxide of Ti, V, Nb, Ta, Mo or W, the gap in r²SCAN is typically 0 to 15% below the measured edge of absorption, by our tests."], "values": {"highest_mode_slope_cm-1_per_GPa": 6.4, "highest_mode_gruneisen_parameter": 0.95, "least_gruneisen_parameter_of_modes_from_50_cm-1": 0.17, "modes": [{"frequency_cm-1": 24, "symmetry": "Bg", "allowed_in": "Raman", "gruneisen_parameter": null, "slope_cm-1_per_GPa": null, "kinetic_energy_and_motion": "O 99%; turns WO₆ groups"}, {"frequency_cm-1": 35, "symmetry": "Bg", "allowed_in": "Raman", "gruneisen_parameter": null, "slope_cm-1_per_GPa": null, "kinetic_energy_and_motion": "O 100%; turns WO₆ groups"}, {"frequency_cm-1": 98, "symmetry": "Ag", "allowed_in": "Raman", "gruneisen_parameter": 2.5, "slope_cm-1_per_GPa": 2.0, "kinetic_energy_and_motion": "Ba 63%, O 37%"}, {"frequency_cm-1": 99, "symmetry": "Bg", "allowed_in": "Raman", "gruneisen_parameter": 2.7, "slope_cm-1_per_GPa": 2.1, "kinetic_energy_and_motion": "Ba 99%"}, {"frequency_cm-1": 100, "symmetry": "Ag", "allowed_in": "Raman", "gruneisen_parameter": 2.6, "slope_cm-1_per_GPa": 2.1, "kinetic_energy_and_motion": "Ba 99%"}, {"frequency_cm-1": 100, "symmetry": "Au", "allowed_in": "infrared", "gruneisen_parameter": 4.2, "slope_cm-1_per_GPa": 3.4, "kinetic_energy_and_motion": "Ba 52%, O 24%, W 23%"}, {"frequency_cm-1": 103, "symmetry": "Bu", "allowed_in": "infrared", "gruneisen_parameter": 4.0, "slope_cm-1_per_GPa": 3.3, "kinetic_energy_and_motion": "Ba 52%, W 23%, O 22%"}, {"frequency_cm-1": 112, "symmetry": "Bu", "allowed_in": "infrared", "gruneisen_parameter": 3.6, "slope_cm-1_per_GPa": 3.3, "kinetic_energy_and_motion": "Ba 53%, W 25%, O 20%"}, {"frequency_cm-1": 116, "symmetry": "Ag", "allowed_in": "Raman", "gruneisen_parameter": 2.3, "slope_cm-1_per_GPa": 2.1, "kinetic_energy_and_motion": "O 62%, Ba 38%; turns WO₆ groups"}, {"frequency_cm-1": 197, "symmetry": "Au", "allowed_in": "infrared", "gruneisen_parameter": 0.17, "slope_cm-1_per_GPa": 0.3, "kinetic_energy_and_motion": "O 99%; bends WO₆ groups"}, {"frequency_cm-1": 204, "symmetry": "Au", "allowed_in": "infrared", "gruneisen_parameter": 0.28, "slope_cm-1_per_GPa": 0.5, "kinetic_energy_and_motion": "O 97%; bends WO₆ groups"}, {"frequency_cm-1": 222, "symmetry": "Bu", "allowed_in": "infrared", "gruneisen_parameter": 0.58, "slope_cm-1_per_GPa": 1.1, "kinetic_energy_and_motion": "O 92%; bends WO₆ groups"}, {"frequency_cm-1": 254, "symmetry": "Au", "allowed_in": "infrared", "gruneisen_parameter": 1.13, "slope_cm-1_per_GPa": 2.3, "kinetic_energy_and_motion": "O 49%, Ca 42%"}, {"frequency_cm-1": 255, "symmetry": "Bu", "allowed_in": "infrared", "gruneisen_parameter": 1.32, "slope_cm-1_per_GPa": 2.7, "kinetic_energy_and_motion": "Ca 48%, O 44%"}, {"frequency_cm-1": 255, "symmetry": "Bu", "allowed_in": "infrared", "gruneisen_parameter": 1.29, "slope_cm-1_per_GPa": 2.6, "kinetic_energy_and_motion": "O 49%, Ca 43%"}, {"frequency_cm-1": 301, "symmetry": "Au", "allowed_in": "infrared", "gruneisen_parameter": 1.0, "slope_cm-1_per_GPa": 2.4, "kinetic_energy_and_motion": "Ca 46%, W 35%, O 18%"}, {"frequency_cm-1": 305, "symmetry": "Bu", "allowed_in": "infrared", "gruneisen_parameter": 1.08, "slope_cm-1_per_GPa": 2.7, "kinetic_energy_and_motion": "Ca 44%, W 34%, O 22%"}, {"frequency_cm-1": 308, "symmetry": "Bu", "allowed_in": "infrared", "gruneisen_parameter": 1.03, "slope_cm-1_per_GPa": 2.6, "kinetic_energy_and_motion": "Ca 41%, W 34%, O 25%"}, {"frequency_cm-1": 408, "symmetry": "Bg", "allowed_in": "Raman", "gruneisen_parameter": 0.35, "slope_cm-1_per_GPa": 1.1, "kinetic_energy_and_motion": "O 100%; bends WO₆ groups"}, {"frequency_cm-1": 411, "symmetry": "Ag", "allowed_in": "Raman", "gruneisen_parameter": 0.39, "slope_cm-1_per_GPa": 1.3, "kinetic_energy_and_motion": "O 100%; bends WO₆ groups"}, {"frequency_cm-1": 416, "symmetry": "Ag", "allowed_in": "Raman", "gruneisen_parameter": 0.45, "slope_cm-1_per_GPa": 1.5, "kinetic_energy_and_motion": "O 100%; bends WO₆ groups"}, {"frequency_cm-1": 577, "symmetry": "Au", "allowed_in": "infrared", "gruneisen_parameter": 1.47, "slope_cm-1_per_GPa": 6.8, "kinetic_energy_and_motion": "O 97%; stretches W–O antisymmetrically"}, {"frequency_cm-1": 578, "symmetry": "Bu", "allowed_in": "infrared", "gruneisen_parameter": 1.5, "slope_cm-1_per_GPa": 7.0, "kinetic_energy_and_motion": "O 97%; stretches W–O antisymmetrically"}, {"frequency_cm-1": 583, "symmetry": "Bu", "allowed_in": "infrared", "gruneisen_parameter": 1.48, "slope_cm-1_per_GPa": 6.9, "kinetic_energy_and_motion": "O 97%; stretches W–O antisymmetrically"}, {"frequency_cm-1": 589, "symmetry": "Bg", "allowed_in": "Raman", "gruneisen_parameter": 1.61, "slope_cm-1_per_GPa": 7.7, "kinetic_energy_and_motion": "O 100%; stretches W–O antisymmetrically"}, {"frequency_cm-1": 590, "symmetry": "Ag", "allowed_in": "Raman", "gruneisen_parameter": 1.64, "slope_cm-1_per_GPa": 7.8, "kinetic_energy_and_motion": "O 100%; stretches W–O antisymmetrically"}, {"frequency_cm-1": 830, "symmetry": "Ag", "allowed_in": "Raman", "gruneisen_parameter": 0.95, "slope_cm-1_per_GPa": 6.4, "kinetic_energy_and_motion": "O 100%; stretches W–O symmetrically"}], "bulk_modulus_GPa": 124, "percent_change_of_axes_for_1_percent_of_volume": {"a": 0.33, "b": 0.34, "c": 0.31}}, "structure": {"cell": {"a": 10.282, "b": 5.933, "c": 5.962, "beta": 125.35}, "sites": [["Ba", "4i", 0.2498, 0, 0.7487], ["Ca", "2a", 0, 0, 0], ["W", "2d", 0, 0.5, 0.5], ["O", "4i", 0.272, 0, 0.2342], ["O", "8j", 0.0195, 0.2708, 0.2922]], "relaxed_in": "r²SCAN", "starting_structure": "a calculated one from the Materials Project"}, "measured": ["The measured highest Raman-active phonon that isn't an LO mode is 834 cm⁻¹, by Raman spectroscopy, on a polycrystal, for the crystal whose published structure has space group I4/m (Andrews et al., Dalton Transactions, 2015).", "A measured frequency includes anharmonicity, which a harmonic one leaves out, and a mode that the measurement doesn't see can lie higher."], "ground_state": {"method": "r²SCAN", "program": "dft", "energy_above_hull_meV_per_atom": 0, "magnetic_order": "none"}, "notes_on_the_results": {"notes": ["A separate calculation of its harmonic spectrum, by frozen waves, found no imaginary mode at its own wavevectors."]}, "run_times": {"this_property": ["r²SCAN relaxation in a fixed cell, 7 runs (10 atoms, 280 k-points): from 10 s (2 steps) to 32 s (4 steps) on 16 vCPUs (AMD EPYC), summing to 2.0 min.", "r²SCAN DFPT Γ-point phonons with their ground state, 3 runs (10 atoms, 4×4×4 k-mesh): 13 to 19 s each on 16 vCPUs (AMD EPYC), summing to 49 s.", "Together these used 46 vCPU-minutes."]}}